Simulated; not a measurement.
{"formula": "Sc2CoZn", "space_group": "Cmcm", "property": "orbital make-up of the electronic states", "method": {"name": "r²SCAN, with Löwdin's projections of the states", "program": "our DFT code", "known_error": "In our tests on 61 crystals, our DFT code and VASP agreed within 0.05 eV on a centre and 1 point on a share nine times in ten, but another choice of orbitals often changes a share by 10 to 60% of itself, and typically moves a centre by 0.1 eV, or by 0.3 for an early metal's d and 0.7 for a metal's p."}, "notes": ["Our DFT code projects the states on free atoms' orbitals, made orthogonal by Löwdin's method, and our own script averages over energy, so counts and shares are approximate.", "A shell's centre is the mean energy of the middle 80% of its filled states, over all its element's atoms, and its marks are the means around their 10% and 90% points. Its count includes its share of the bonds, so a formally empty shell has one too.", "In our tests against measurement (in arXiv:1505.05245 and arXiv:2007.11150), r²SCAN put the d states of Zn and Cd 1.6 to 3.2 eV too high.", "Energies are from the Fermi level, and states are counted down to −12 eV, or −17 for Sc 3d and Zn 3d. A shell may have gaps between its marks, so its centre is a mean and needn't be a level. Weight in a distant band can pull a mark far out, and the centre too.", "Densities of states are of both spins, and are converged to about 5%, except beside narrow peaks and in dips. Those at the Fermi level are averaged over about 0.1 eV, so beside a steep edge they take in its tail.", "The rest of the states lies in shells that aren't named, such as most elements' outer s, or in no orbital, as between the atoms. Most metals' empty p shells aren't projected on, so their neighbours' counts and shares take in part of that weight.", "The d shell of Sc is wide enough to take in part of the neighbours' states, so its weight in the filled states and at the Fermi level can be too high.", "The remaining notes are on the crystal's structure and ground state.", "r²SCAN puts the magnetic metals Cr, Fe and Co too low in energy beside many of their compounds, so one that has been made can seem unstable, most of all where that element is among its competing phases.", "r²SCAN can give a metal moments that are too large, or that the real one lacks, and can choose the wrong order."], "structure": {"cell": {"a": 6.465, "b": 9.258, "c": 4.586}, "sites": [["Sc", "8g", 0.2396, 0.1241, 0.25], ["Co", "4c", 0, 0.8731, 0.25], ["Zn", "4c", 0, 0.3739, 0.25]], "relaxed_in": "r²SCAN", "starting_structure": "a calculated one from the Open Quantum Materials Database"}, "values": {"filled_shells": {"Sc 3d": {"electrons_per_atom": 2.1, "centre_eV": -1.59, "lower_mark_eV": -3.9, "upper_mark_eV": -0.3}, "Co 3d": {"electrons_per_atom": 7.8, "centre_eV": -1.95, "lower_mark_eV": -3.0, "upper_mark_eV": -1.0}, "Zn 3d": {"electrons_per_atom": 9.9, "centre_eV": -7.23, "lower_mark_eV": -7.3, "upper_mark_eV": -7.1}}, "states_at_the_fermi_level_per_eV_per_atom": 0.49, "mean_states_per_eV_per_atom_in_ranges_from_the_fermi_level": {"−1.5 to 0 eV": 1.04, "−0.3 to 0 eV": 0.55, "0 to 0.3 eV": 0.49, "0 to 1.5 eV": 0.59}, "shares_at_the_fermi_level_percent": {"Sc 3d": 56, "Co 3d": 11, "Zn 3d": 1, "the rest": 32}, "states_at_the_fermi_level_per_eV_per_atom_of_its_element": {"Sc 3d": 0.55, "Co 3d": 0.22, "Zn 3d": 0.014}}, "ground_state": {"method": "r²SCAN", "program": "our DFT code", "energy_above_hull_meV_per_atom": 35, "magnetic_order": "ferromagnetic"}, "notes_on_the_results": {"notes": ["Within 1.5 eV of the Fermi level the density of states, per eV and atom and averaged over about 0.1 eV, is highest (1.84) at −1.20 eV. It stays above half of that from −1.48 to −0.88 eV. Within 1.5 eV of the Fermi level it is lowest (0.38) at +0.80 eV.", "The remaining notes are on the crystal's structure and ground state.", "The crystal lies 35 meV per atom above another structure of this formula, one from Alexandria in space group P4/mmm."]}, "run_times": {"this_property": ["Our DFT code, r²SCAN single point with density of states (8 atoms, 392 k-points, 2,366-point k-mesh for the density of states, spin-polarised): 43 s on 16 vCPUs (AMD EPYC)."]}}